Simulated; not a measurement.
{"what": "The least recoil energy that knocks TiH off a surface, as in sputtering and in the ion step of plasma atomic layer etching", "surface": "bare TiN(100), then modified (added H: 12 in the cell, or 16.8 per nm²)", "kick": "It's given to the group TiH, led by its Ti, with ligands that it shared with its neighbours, along the outward normal.", "series": "Other records change the material, its ending, the modifier, its coverage, the kicked atoms or the angle.", "method": "Born–Oppenheimer molecular dynamics in plane-wave PAW DFT, with r²SCAN in VASP, a cutoff of 400 eV and no dipole correction. It has a shifted 2×2 mesh, Gaussian smearing of 0.2 eV, whose free energy it follows, and the PAW files H, N and Ti_pv.", "search": "The kicked atoms are given one common velocity, and the rest start still, at 0 K. Velocity Verlet moves them on VASP's forces, with no thermostat and a time step that keeps each move under about 0.1 Å. As bonds stretch, the electrons are solved again from spin-polarised starts, and a lower state is taken. A trial near the threshold then goes back to about where that state became the lower. The energy that it still gains is added to the outward motion of the kicked atoms and their ligands. A trial ends once the leading atom has turned back, or has come clear, with whatever it carries, by 2.5 Å more than the covalent radii's sum and at least 4 Å, or by 0.8 Å less once it's over the whole slab and pulled by under 0.2 eV/Å. One that does neither in 1.6 ps or 700 steps, or that nears the slab's next image, counts as not leaving. One that is clear counts as leaving if it has energy to spare. That is its kinetic energy along the normal, less the binding that remains and the numerical drift of the total energy, of which a hot molecule, or one with atoms that weren't kicked, is charged only its rise's share. The binding comes from the slab and the fragment calculated apart, each neutral and as it stands. Kicks are tried until one that takes it off and one that doesn't lie within 6%. That assumes that a stronger kick never does less, which can fail where the atom runs into others or can take them with it.", "limits": "This is one site and one direction, and counts only the first flight. What leaves is taken to be neutral, and the electrons stay in their lowest state that was found. Their total spin is free to change, which a real flight may be too quick for, and would then cost more. There are no vibrations, which would spread the threshold, and no spin–orbit coupling, which would lower it for a heavy open-shell atom. It isn't the ion energy at which sputtering begins, since an ion passes on only part of its energy, and that has to be turned outwards.", "check_against_measurements": "Three thresholds in r²SCAN were checked against electron-beam damage. A threshold's largest part is the energy to free an atom, which was checked by 24 elements' cohesive energies, without zero-point or spin–orbit terms. In r²SCAN those are a mean of 0.36 eV (6%) off, and the differences between elements 0.51 eV (25%), of which 94% have the right sign. The three thresholds meet the marks that were set beforehand, and those differences miss theirs, of 20%. Neither check has a surface of this sort, so it's unchecked.", "slab": "Ti₃₂H₁₂N₃₂, over 71 Å². The slab was cut from the bulk crystal, with 4 atomic layers. The lowest 2 are held at the bulk's places. The modified layer is the lowest, in r²SCAN+rVV10 in our DFT code, of those that learned potentials proposed after 13,250 trial structures. A plasma leaves a layer that is less ordered, and often thicker. Its lattice is r²SCAN+rVV10's, from our DFT code. Its free atoms were relaxed in r²SCAN in VASP, to a largest force of 0.04 eV/Å.", "threshold_in_r²SCAN": {"no_threshold": "The search was stopped unfinished, for want of computing time. A kick of 9.913 eV took the Ti off, as TiH₃. One of 7.684 eV didn't."}, "the_kicked_atoms": {"about": "In r²SCAN, before the kick. Bonds are judged by distance, up to 1.25 times the covalent radii's sum, but none is counted between a compound's cations, and only one for an H on a non-metal. Bader's charges scatter by about 0.1 e between like atoms.", "kicked_mass_Da": 48.9, "depth_of_the_Ti_under_the_highest_atom_Å": 2.71, "bonds_to_the_rest_Å": {"Ti–N": [2.02, 2.02, 2.09], "Ti–H": [2.32, 2.32], "H–Ti": [1.9]}, "bonds_within_the_group_Å": {"Ti–H": [1.95]}, "Bader_charges_e": {"the_kicked_Ti": 1.65, "the_whole_group": 1.07, "mean_of_the_atoms_that_hold_it": {"H": -0.69, "N": -1.71, "Ti": 1.61}}}, "frozen_removal_energy": {"about": "The energy to take the kicked atoms far away with every atom frozen, theirs and the slab's, as single points on the r²SCAN structure. The slab and the free atoms are each neutral, and each the lowest that a few starting spins led to. The other methods start from r²SCAN's electronic states, and only rVV10 has long-range dispersion. Nothing relaxes, so it's more than a desorption energy.", "eV": {"r²SCAN": 8.28, "r²SCAN+rVV10": 8.63, "PBEsol": 9.57, "RPBE": 7.64}, "the_methods": "agree that it costs energy", "spread_eV": 1.93, "spread_%_of_r²SCAN's": 23.3, "moments_in_r²SCAN_μB": {"free TiH": 3, "the slab that is left": 0.0}}, "trials_in_r²SCAN": [{"kick_eV": 7.684, "outcome": "the Ti turned back", "kicked_atoms_that_the_Ti_left_behind": ["H"], "after_fs": 655, "steps_calculated": 457, "highest_rise_of_the_group's_centre_Å": 5.7, "gained_by_changes_of_spin_state_eV": 0.05, "drift_of_the_total_energy_%_of_the_kick": -0.8}, {"kick_eV": 9.913, "outcome": "TiH₃ leaves", "kicked_atoms_that_the_Ti_left_behind": ["H"], "after_fs": 123, "steps_calculated": 92, "highest_rise_of_the_group's_centre_Å": 4.83, "kinetic_energy_along_the_normal_eV": 1.9, "binding_that_remains_eV": 0.39, "spare_eV": 1.48, "gained_by_changes_of_spin_state_eV": 0.27, "drift_of_the_total_energy_%_of_the_kick": 0.6}, {"kick_eV": 11.89, "outcome": "TiH₃ leaves", "kicked_atoms_that_the_Ti_left_behind": ["H"], "after_fs": 120, "steps_calculated": 107, "highest_rise_of_the_group's_centre_Å": 5.49, "kinetic_energy_along_the_normal_eV": 3.07, "binding_that_remains_eV": 0.3, "spare_eV": 2.69, "gained_by_changes_of_spin_state_eV": 0.09, "drift_of_the_total_energy_%_of_the_kick": 1.0}], "tests_of_the_method": {"The frozen removal energy in r²SCAN on a shifted 4×4 mesh": {"eV": 8.24, "difference_eV": -0.03, "difference_%": -0.4}}, "structure": {"about": "In Å, with atoms counted from 0.", "cell": [[8.449, 0.0, 0.0], [0.0, 8.449, 0.0], [0.0, 0.0, 23.0]], "symbols": ["Ti", "Ti", "Ti", "Ti", "Ti", "Ti", "Ti", "Ti", "N", "N", "N", "N", "N", "N", "N", "N", "Ti", "Ti", "Ti", "Ti", "Ti", "Ti", "Ti", "Ti", "N", "N", "N", "N", "N", "N", "N", "N", "Ti", "Ti", "Ti", "Ti", "Ti", "Ti", "Ti", "Ti", "N", "N", "N", "N", "N", "N", "N", "Ti", "Ti", "N", "N", "H", "H", "N", "Ti", "Ti", "Ti", "Ti", "Ti", "Ti", "N", "N", "N", "N", "N", "N", "H", "H", "H", "H", "H", "H", "H", "H", "H", "H"], "positions": [[2.112, 4.224, 2.0], [4.224, 6.336, 2.0], [2.112, 0.0, 2.0], [4.224, 2.112, 2.0], [6.336, 4.224, 2.0], [0.0, 6.336, 2.0], [6.336, 0.0, 2.0], [0.0, 2.112, 2.0], [4.224, 4.224, 2.0], [6.336, 6.336, 2.0], [4.224, 0.0, 2.0], [6.336, 2.112, 2.0], [0.0, 4.224, 2.0], [2.112, 6.336, 2.0], [0.0, 0.0, 2.0], [2.112, 2.112, 2.0], [4.224, 4.224, 4.112], [6.336, 6.336, 4.112], [4.224, 0.0, 4.112], [6.336, 2.112, 4.112], [0.0, 4.224, 4.112], [2.112, 6.336, 4.112], [0.0, 0.0, 4.112], [2.112, 2.112, 4.112], [6.336, 4.224, 4.112], [0.0, 6.336, 4.112], [6.336, 0.0, 4.112], [0.0, 2.112, 4.112], [2.112, 4.224, 4.112], [4.224, 6.336, 4.112], [2.112, 0.0, 4.112], [4.224, 2.112, 4.112], [6.378, 4.229, 6.27], [-0.009, 6.357, 6.268], [6.357, -0.009, 6.268], [-0.016, 2.099, 6.281], [2.08, 4.234, 6.272], [4.229, 6.378, 6.27], [2.099, -0.016, 6.281], [4.234, 2.08, 6.272], [0.009, 4.221, 6.263], [0.008, 0.008, 6.27], [2.113, 2.113, 6.256], [4.225, 4.225, 6.259], [6.328, 6.328, 6.249], [4.221, 0.009, 6.263], [6.33, 2.112, 6.274], [6.29, 6.29, 8.308], [4.086, 0.031, 8.379], [4.274, 6.355, 8.431], [-4.247, 8.587, 10.583], [-3.359, 9.021, 10.852], [6.187, 0.125, 8.209], [2.112, 6.33, 6.274], [0.031, 4.086, 8.379], [2.256, 6.303, 8.422], [0.051, 0.051, 8.362], [2.134, 2.134, 8.444], [4.213, 4.213, 8.278], [6.303, 2.256, 8.421], [2.123, 4.226, 8.389], [2.066, -0.02, 8.39], [4.226, 2.123, 8.389], [6.355, 4.274, 8.431], [8.587, 4.2, 10.582], [-0.02, 2.066, 8.39], [-1.086, -1.086, 9.457], [7.711, 4.041, 11.076], [0.125, -2.261, 8.209], [6.379, 1.843, 10.168], [-5.003, 9.239, 10.823], [1.841, 6.38, 10.168], [2.107, 2.107, 10.252], [9.242, 3.445, 10.822], [-4.4, 7.712, 11.077], [9.016, 5.089, 10.854]], "held_atoms": [0, 1, 2, 3, 4, 5, 6, 7, 8, 9, 10, 11, 12, 13, 14, 15, 16, 17, 18, 19, 20, 21, 22, 23, 24, 25, 26, 27, 28, 29, 30, 31], "kicked_atoms": [56, 66], "direction_of_the_kick": [0, 0, 1], "moves_of_over_0.2_Å_by_the_end_of_the_trial_at_9.913_eV": {"Ti 47": [-0.15, -0.15, 0.22], "N 50": [0.26, -0.21, 0.18], "H 51": [0.09, -0.02, 0.29], "H 52": [0.12, -0.21, 0.1], "Ti 56": [0.23, 0.25, 4.83], "N 64": [-0.2, 0.25, 0.18], "H 66": [-0.87, -0.86, 0.8], "H 67": [-0.27, 0.73, -0.08], "H 68": [-0.21, 0.12, 0.11], "H 69": [0.65, -1.09, 3.61], "H 70": [0.14, -0.65, 0.42], "H 71": [-1.13, 0.68, 3.7], "H 72": [-0.76, -0.71, 3.46], "H 73": [-0.66, 0.13, 0.43], "H 74": [0.72, -0.28, -0.08], "H 75": [-0.01, 0.08, 0.29]}}, "run_times": ["r²SCAN relaxation in VASP (76 atoms): 1,607 s on 32 vCPUs (Intel Xeon).", "single point in VASP (r²SCAN), 6 runs (72 to 76 atoms): 165 to 754 s each on 32 vCPUs (AMD EPYC, Intel Xeon).", "single points of a free atom or molecule in VASP, in several spin states (r²SCAN), 3 runs (2 to 4 atoms): 201 to 278 s each on 16 vCPUs (AMD EPYC).", "a leg of a r²SCAN trajectory in VASP, 26 runs (76 atoms): 1,801 to 10,337 s each on 32 vCPUs (AMD EPYC, Intel Xeon).", "single points in VASP (r²SCAN, r²SCAN+rVV10, PBEsol, RPBE), 2 runs (74 to 76 atoms): 317 to 358 s each on 32 vCPUs (AMD EPYC, Intel Xeon).", "single points of a free atom or molecule in VASP, in several spin states (r²SCAN, r²SCAN+rVV10, PBEsol, RPBE) (2 atoms): 362 s on 16 vCPUs (AMD EPYC).", "r²SCAN single point in VASP, with Bader's charges by critic2 (76 atoms): 255 s on 32 vCPUs (AMD EPYC)."]}